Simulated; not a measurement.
{"formula": "GdNi4B", "space_group": "P6/mmm", "property": "optical response and colour of a metal", "method": {"name": "r²SCAN", "program": "dft", "known_error": "In our tests on 21 metals, its reflectance near 633 nm missed the measured one by 4 percentage points in the median, but by 19 to 28 in copper, TiN and AuAl₂, and in an earlier test by 38 in VN."}, "notes": ["The spectrum is that of independent particles, without local fields or spin–orbit coupling. The free electrons' damping isn't calculated, but taken as 0.1 eV. The transitions between bands are smeared by 0.1 eV, and their lifetimes, which would smooth peaks and dips, are left out.", "A reflectance is a flat surface's at normal incidence, and the colour is that of its mirror reflection in daylight. They and ε are means over polarisations. The film is free-standing and has that mean ε, and the sunlight is AM1.5G. The sphere is far smaller than the wavelength, and a value for a range is a mean over photon energy.", "These are the figures of the magnetic order that is given, and can change much with that order. The plasma energy and colour can be far off if the moments are false. r²SCAN misplaces the f levels of Gd, so the transitions from or to them are unreliable.", "The lowest plasmon is taken as the first energy at which ε₁ rises through zero with an ε₂ under 2, or under 5 if that zero is sharp. The strongest peak of energy loss can lie far higher. Over 8 eV ε₁ often grazes zero, so the plasmon can be many eV wide, and another zero could have counted. Its energy hasn't been tested against measurement.", "The remaining notes are on the crystal's structure and ground state.", "r²SCAN can choose the wrong magnetic order in a metal."], "structure": {"cell": {"a": 4.966, "c": 6.889}, "sites": [["Gd", "1a", 0, 0, 0], ["Gd", "1b", 0, 0, 0.5], ["Ni", "2c", "1/3", "2/3", 0], ["Ni", "6i", 0.5, 0, 0.2922], ["B", "2d", "1/3", "2/3", 0.5]], "relaxed_in": "r²SCAN", "starting_structure": "a calculated one from the Materials Project"}, "values": {"unscreened_plasma_energy_of_free_electrons_eV": 3.55, "least_unscreened_plasma_energy_over_polarisations_eV": 2.75, "polarisation_of_plasmon_and_onset": "along c", "lowest_plasmon_eV": 14.69, "interband_onset_eV": null, "reflectance_percent": {"450 nm": 57, "550 nm": 61, "633 nm": 61, "650 nm": 60}, "permittivity_at_633_nm": {"ε1": -4.7, "ε2": 25}, "interband_ε2": {"0.5 eV": 73, "0.75 eV": 58, "1 eV": 45, "1.25 eV": 33, "1.5 eV": 30, "2 eV": 25, "3 eV": 11, "5 eV": 7.1}, "plasmonic_quality_−ε1/ε2_at_633_nm": 0.19, "colour_CIELAB": {"L*": 82, "a*": -1, "b*": 3, "C*": 3}, "sunlight_absorbed_by_an_opaque_piece_percent": 38, "daylight_through_a_10_nm_film_percent": 21, "width_of_hyperbolic_range_eV": 0.0, "absorption_of_a_small_sphere_in_water_um2_per_um3": {"400 to 700 nm": 16, "700 to 1350 nm": 4.4}, "mean_interband_ε2_from_800_to_2500_nm": 46}, "ground_state": {"method": "r²SCAN", "program": "dft", "energy_above_hull_meV_per_atom": 0, "magnetic_order": "ferromagnetic"}, "notes_on_the_results": {"notes": ["The free electrons' plasma energy is 3.55 eV (2.7 across c and 4.8 along c). The plasmon is given for light polarised along c, where the crystal conducts best. That polarisation's ε₁ first rises through zero at 8.87 eV, but with an ε₂ of 2.4 that is too damped to count as a plasmon. With such a loss a zero counts only if its width is under a fifth of its energy, and this one's width is 3.56 eV. The lowest zero that is sharp, or has little loss, is the plasmon at 14.69 eV.", "For light polarised along c, the ε₂ of the transitions between bands is already over 1 at 0.3 eV, the lowest energy that is looked at, so no onset is given. A clear window, in which it stays under 1 just above the plasmon, is looked for only where the plasmon lies under 5 eV.", "At 633 nm, depending on the polarisation, it reflects 58% across c and 67% along c, a contrast of 9 points.", "The absorption of a small sphere of it in water has no strong, clear peak between 0.5 and 5 eV, but rises to 70 μm² per μm³ by 5 eV. The sphere's plasmon needs ε₁ near −3.5 and a small ε₂.", "From 0.40 eV to 0.90 eV, ε₁ is negative for one polarisation and positive for another, and that is the widest of several such stretches. But to count as hyperbolic it has to be larger in size than ε₂ in both, and no such range is 0.05 eV wide. Within that stretch it comes nearest at 0.66 eV, where ε is 11 + 62i across c and −37 + 66i along c."]}, "run_times": {"this_property": ["r²SCAN single point with independent-particle optics (12 atoms, 800 k-points, 112 empty bands, spin-polarised): 29 min on 16 vCPUs (AMD EPYC)."]}}